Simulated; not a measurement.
{"formula": "Sr6Sc2Al4O15", "space_group": "C2", "property": "dielectric response", "method": {"name": "r²SCAN perturbation theory, at 0 K", "program": "dft", "known_error": "In our tests against measurements, in r²SCAN, electronic permittivities under 5, in transition metals' compounds, were typically 10% off (4 crystals), and static ones under 20 were 4% off (85, mostly measured at room temperature)."}, "notes": ["The indices and the reflectance, at normal incidence, hold well below the gap and above the vibrations, and the polarisability is by Clausius and Mossotti's relation. A single permittivity is a mean over directions, and the single index and the reflectance follow from the mean electronic permittivity. The principal indices are listed lowest first, and the birefringence is their spread.", "Tensors have x along a and y in the plane of a and b, and a Born tensor is that of the atom at its site's listed position, with a row for each direction of the field. An element's sites are numbered in the structure's order.", "The listed frequencies are harmonic, at Γ and transverse, with each degenerate set given once. Stability away from Γ wasn't calculated.", "The static permittivity is for a cell that keeps its shape, so it leaves out any part from a piezoelectric strain.", "The remaining notes are on the crystal's structure and ground state.", "The gap in r²SCAN is typically 20 to 30% too narrow, by our tests."], "values": {"static_permittivity": 16.0, "electronic_permittivity": 3.38, "ionic_permittivity": 12.6, "refractive_index": 1.84, "principal_refractive_indices": [1.834, 1.834, 1.847], "birefringence": 0.012, "reflectance_below_the_gap": 0.087, "electronic_polarisability_Å3_per_formula_unit": 38.6, "static_permittivity_tensor": [[14.6, 0, 1.7], [0, 18.2, 0], [1.7, 0, 15.1]], "electronic_permittivity_tensor": [[3.4, 0, -0.02], [0, 3.36, 0], [-0.02, 0, 3.37]], "born_charges_e": [{"site": "Sr1", "mean": 2.51, "tensor": [[2.85, 0, 0.35], [0, 2.4, 0], [0.27, 0, 2.27]]}, {"site": "Sr2", "mean": 2.45, "tensor": [[2.67, 0, -0.35], [0, 2.27, 0], [-0.34, 0, 2.4]]}, {"site": "Sr3", "mean": 2.47, "tensor": [[2.45, -0.09, -0.13], [-0.11, 2.43, 0.02], [-0.06, 0.02, 2.53]]}, {"site": "Sr4", "mean": 2.42, "tensor": [[2.39, -0.18, -0.03], [-0.17, 2.43, -0.01], [-0.03, 0.01, 2.45]]}, {"site": "Sc", "mean": 3.74, "tensor": [[3.85, 0.11, -0.04], [0.05, 3.73, 0.03], [0.02, 0, 3.63]]}, {"site": "Al1", "mean": 2.58, "tensor": [[2.69, -0.18, 0.08], [-0.04, 2.65, 0.07], [-0.02, 0.14, 2.39]]}, {"site": "Al2", "mean": 2.73, "tensor": [[2.43, 0.12, -0.11], [0.07, 2.75, 0], [-0.13, 0, 3.02]]}, {"site": "O1", "mean": -2.05, "tensor": [[-1.85, 0, -0.29], [0, -1.81, 0], [-0.11, 0, -2.5]]}, {"site": "O2", "mean": -2.19, "tensor": [[-2.34, 0.38, -0.01], [0.49, -2.46, 0.04], [-0.06, 0.11, -1.77]]}, {"site": "O3", "mean": -2.12, "tensor": [[-2.54, 0.02, 0.24], [0.06, -1.7, 0.12], [0.23, 0.13, -2.11]]}, {"site": "O4", "mean": -2.24, "tensor": [[-2.34, -0.55, -0.03], [-0.54, -2.51, -0.01], [-0.04, -0.05, -1.86]]}, {"site": "O5", "mean": -2.21, "tensor": [[-2.09, -0.04, 0.33], [-0.03, -1.87, 0], [0.22, 0.01, -2.67]]}, {"site": "O6", "mean": -2.18, "tensor": [[-1.77, -0.07, -0.3], [-0.09, -1.84, -0.01], [-0.15, -0.01, -2.93]]}, {"site": "O7", "mean": -2.22, "tensor": [[-2.23, -0.5, 0.1], [-0.64, -2.57, 0.04], [0.05, 0, -1.88]]}, {"site": "O8", "mean": -2.24, "tensor": [[-2.34, -0.47, 0.06], [-0.54, -2.48, 0.01], [0.06, -0.02, -1.89]]}], "infrared_active_frequencies_cm-1": [74, 74, 85, 91, 93, 99, 103, 107, 110, 112, 119, 131, 143, 143, 149, 149, 158, 159, 172, 173, 175, 181, 186, 187, 190, 203, 207, 208, 219, 227, 229, 234, 243, 248, 260, 267, 286, 297, 300, 304, 308, 322, 328, 328, 337, 363, 365, 365, 373, 380, 388, 405, 418, 433, 442, 447, 455, 465, 470, 481, 488, 503, 571, 685, 698, 699, 701, 733, 736, 739, 751, 757, 763, 790, 801, 839, 859, 944], "permittivity_that_each_adds": [0.27, 0.55, 0.37, 0.1, 0.3, 0.06, 0.02, 0.55, 0.66, 0.53, 0.11, 0.0, 0.01, 0.57, 1.15, 0.13, 0.01, 0.52, 0.04, 0.33, 1.51, 0.08, 0.02, 0.65, 0.0, 0.04, 0.02, 0.03, 0.13, 0.13, 0.03, 0.12, 0.0, 0.17, 0.0, 0.64, 0.0, 0.07, 0.14, 0.0, 0.01, 0.0, 0.71, 0.15, 0.01, 0.01, 0.22, 0.0, 0.01, 0.2, 0.0, 0.3, 0.02, 0.06, 0.01, 0.06, 0.02, 0.0, 0.0, 0.01, 0.01, 0.0, 0.0, 0.02, 0.02, 0.1, 0.16, 0.05, 0.04, 0.1, 0.0, 0.05, 0.03, 0.08, 0.0, 0.02, 0.02, 0.02], "other_optical_frequencies_cm-1": [], "highest_polar_longitudinal_frequency_cm-1": 962}, "structure": {"cell": {"a": 17.215, "b": 5.626, "c": 7.559, "beta": 91.33}, "sites": [["Sr", "2a", 0, 0, 0], ["Sr", "2b", 0, 0.9401, 0.5], ["Sr", "4c", 0.1621, 0.5464, 0.9722], ["Sr", "4c", 0.1736, 0.5268, 0.4983], ["Sc", "4c", 0.1583, 0.0263, 0.2489], ["Al", "4c", 0.0153, 0.5007, 0.2283], ["Al", "4c", 0.1923, 0.0352, 0.7552], ["O", "2a", 0, 0.4846, 0], ["O", "4c", 0.0549, 0.2225, 0.2779], ["O", "4c", 0.0707, 0.6064, 0.6894], ["O", "4c", 0.0874, 0.7222, 0.2537], ["O", "4c", 0.1401, 0.03, 0.9535], ["O", "4c", 0.1616, 0.0296, 0.5303], ["O", "4c", 0.2383, 0.3012, 0.2278], ["O", "4c", 0.2472, 0.3006, 0.7664]], "relaxed_in": "r²SCAN", "starting_structure": "a guess, made by putting other elements into another crystal's structure, and relaxing or resizing it with learned potentials"}, "ground_state": {"method": "r²SCAN", "program": "dft", "energy_above_hull_meV_per_atom": 0, "magnetic_order": "none"}, "notes_on_the_results": {"notes": ["Of the 12.6 that the ions add to the mean permittivity, 1.51 comes from the vibration at 175 cm⁻¹ (kinetic energy 52% Sr and 38% O) and 1.15 from that at 149 cm⁻¹ (54% Sr and 36% O). The lowest vibration that adds 0.1 or more is at 74 cm⁻¹ (89% Sr), and adds 0.27. The polar vibrations' mean frequency, weighted by what each adds and taken over inverse squares, is 140 cm⁻¹.", "The lowest optical vibration's kinetic energy is 89% Sr, and the highest one's 85% O and 15% Al."]}, "run_times": {"this_property": ["r²SCAN DFPT Γ-point phonons, permittivity and Born charges with their ground state (27 atoms, 24 k-points, further k-points of its own for the field's response): 82 s on 16 vCPUs (Intel Xeon)."]}}